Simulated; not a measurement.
{"formula": "Y5RuPt2", "space_group": "Pbam", "property": "optical response and colour of a metal", "method": {"name": "r²SCAN", "program": "dft", "known_error": "In our tests on 21 metals, its reflectance near 633 nm missed the measured one by 4 percentage points in the median, but by 19 to 28 in copper, TiN and AuAl₂, and in an earlier test by 38 in VN."}, "notes": ["The spectrum is that of independent particles, without local fields or spin–orbit coupling. The free electrons' damping isn't calculated, but taken as 0.1 eV. The transitions between bands are smeared by 0.1 eV, and their lifetimes, which would smooth peaks and dips, are left out.", "A reflectance is a flat surface's at normal incidence, and the colour is that of its mirror reflection in daylight. They and ε are means over polarisations. The film is free-standing and has that mean ε, and the sunlight is AM1.5G. The sphere is far smaller than the wavelength, and a value for a range is a mean over photon energy.", "The lowest plasmon is taken as the first energy at which ε₁ rises through zero with an ε₂ under 2, or under 5 if that zero is sharp. The strongest peak of energy loss can lie far higher. Over 8 eV ε₁ often grazes zero, so the plasmon can be many eV wide, and another zero could have counted. Its energy hasn't been tested against measurement."], "structure": {"cell": {"a": 7.72, "b": 11.953, "c": 4.232}, "sites": [["Y", "2a", 0, 0, 0], ["Y", "4g", 0.1629, 0.3004, 0], ["Y", "4h", 0.1749, 0.5903, 0.5], ["Ru", "2c", 0, 0.5, 0], ["Pt", "4h", 0.04, 0.8282, 0.5]], "relaxed_in": "r²SCAN", "starting_structure": "a calculated one from the Alexandria database"}, "values": {"unscreened_plasma_energy_of_free_electrons_eV": 2.1, "least_unscreened_plasma_energy_over_polarisations_eV": 1.77, "polarisation_of_plasmon_and_onset": "along c", "lowest_plasmon_eV": 12.44, "interband_onset_eV": null, "reflectance_percent": {"450 nm": 47, "550 nm": 48, "633 nm": 50, "650 nm": 51}, "permittivity_at_633_nm": {"ε1": -0.21, "ε2": 16}, "interband_ε2": {"0.5 eV": 75, "0.75 eV": 45, "1 eV": 34, "1.25 eV": 30, "1.5 eV": 23, "2 eV": 15, "3 eV": 12, "5 eV": 7.8}, "plasmonic_quality_−ε1/ε2_at_633_nm": 0.01, "colour_CIELAB": {"L*": 75, "a*": 2, "b*": 1, "C*": 2}, "sunlight_absorbed_by_an_opaque_piece_percent": 45, "daylight_through_a_10_nm_film_percent": 30, "width_of_hyperbolic_range_eV": 0.0, "absorption_of_a_small_sphere_in_water_um2_per_um3": {"400 to 700 nm": 17, "700 to 1350 nm": 5.7}, "mean_interband_ε2_from_800_to_2500_nm": 38}, "ground_state": {"method": "r²SCAN", "program": "dft", "energy_above_hull_meV_per_atom": 13, "magnetic_order": "none"}, "notes_on_the_results": {"notes": ["The free electrons' plasma energy is 2.10 eV (2.0 along a, 1.8 along b and 2.5 along c). The plasmon is given for light polarised along c, where the crystal conducts best. That polarisation's ε₁ first rises through zero at 2.56 eV, but with an ε₂ of 12 that is too damped to count as a plasmon. The lowest zero that is sharp, or has little loss, is the plasmon at 12.44 eV.", "For light polarised along c, the ε₂ of the transitions between bands is already over 1 at 0.3 eV, the lowest energy that is looked at, so no onset is given. A clear window, in which it stays under 1 just above the plasmon, is looked for only where the plasmon lies under 5 eV.", "At 633 nm, by axis, ε is 2.9 + 17i along a, −0.97 + 15i along b and −2.6 + 15i along c. Depending on the polarisation, it reflects 48% along a, 50% along b and 53% along c, a contrast of 5 points.", "The absorption of a small sphere of it in water has no strong, clear peak between 0.5 and 5 eV, but rises to 67 μm² per μm³ by 5 eV. The sphere's plasmon needs ε₁ near −3.5 and a small ε₂.", "From 0.81 eV to 2.55 eV, ε₁ is negative for one polarisation and positive for another, and that is the widest of several such stretches. But to count as hyperbolic it has to be larger in size than ε₂ in both, and no such range is 0.05 eV wide. Within that stretch it comes nearest at 1.12 eV, where ε is 6.1 + 28i along a, 0.19 + 38i along b and −9.2 + 29i along c."]}, "run_times": {"this_property": ["r²SCAN single point with independent-particle optics (16 atoms, 162 k-points, 298 bands, k·p interpolation between the k-points): 1.8 min on 16 vCPUs (AMD EPYC)."]}}